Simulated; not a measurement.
{"formula": "Y2ZnSi2", "space_group": "C2/m", "property": "plasma frequency and Fermi velocity", "method": {"name": "r²SCAN", "program": "The DFT code and BoltzTraP2 26.3.1", "known_error": "In our tests on 28 metals, its plasma frequencies missed the measured ones by 13% in the median and were mostly too high, most of all in the magnets Fe and FeSn, at 1.7 and 2.6 times the measured."}, "notes": ["BoltzTraP2 interpolated the bands from 796 irreducible k-points. The sums over the Fermi surface are at 300 K, without spin–orbit coupling. The plasma frequency is Drude's, unscreened. All electrons are taken to have one mean free path λ, which isn't calculated. Correlations that make electrons heavier are left out."], "structure": {"cell": {"a": 10.648, "b": 4.177, "c": 10.424, "beta": 118.07}, "sites": [["Y", "4i", 0.1053, 0, 0.41], ["Y", "4i", 0.2905, 0, 0.8469], ["Zn", "4i", 0.4437, 0, 0.1905], ["Si", "4i", 0.0389, 0, 0.9128], ["Si", "4i", 0.3824, 0, 0.3889]], "relaxed_in": "r²SCAN", "starting_structure": "a calculated one from the Alexandria database"}, "values": {"plasma_frequency_eV": 2.94, "rms_fermi_velocity_1e5_m_per_s": 3.43, "resistivity_times_mean_free_path_1e-16_ohm_m2": 22.0, "lowest_plasma_frequency_eV": 2.82, "highest_plasma_frequency_eV": 3.07, "resistivity_times_mean_free_path_along_best_axis_1e-16_ohm_m2": 19.9, "resistivity_times_mean_free_path_along_worst_axis_1e-16_ohm_m2": 25.2}, "ground_state": {"method": "r²SCAN", "program": "dft", "energy_above_hull_meV_per_atom": 61, "magnetic_order": "none"}, "notes_on_the_results": {"notes": ["The plasma frequency is 3.07 eV at 7° from c, 2.91 at 7° from the normal to the bc plane and 2.82 along b, with a root mean square of 2.94. On their own k-mesh, these sums have 0.57 states per eV and atom at the Fermi level.", "The resistivity times λ is 19.9 × 10⁻¹⁶ Ω m² at 14° from the normal to the ab plane, 21.4 at 14° from a and 25.2 along b, with a harmonic mean of 22.0."]}, "run_times": {"this_property": ["r²SCAN single point with band energies, 5 runs (10 atoms, 240 k-points): from 8 s (bands at 128 k-points) to 50 s (bands at 320 k-points) on 16 vCPUs, summing to 1.9 min.", "BoltzTraP2, band interpolation and Boltzmann transport, 3 runs (10 atoms): from 2 s (4 bands, 128 irreducible k-points) to 5 s (5 bands, 796 irreducible k-points) on 4 vCPUs (Intel Xeon), summing to 10 s.", "Together these used 31 vCPU-minutes."]}}